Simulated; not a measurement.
{"formula": "Ge2SiSe6", "space_group": "C2/c", "property": "band gap under pressure", "method": {"name": "r²SCAN+rVV10, from cells of slightly less and more volume with the shape and atoms relaxed, at 0 K", "program": "dft", "known_error": "In our tests of r²SCAN on nine mostly stiff crystals without moments, the gap's dE/d ln V was on average 1.0 eV from the measured one and its dE/dP 7 meV per GPa, though a soft crystal's error per GPa can be many times that."}, "notes": ["The remaining notes are on the crystal's structure and ground state.", "The gap in r²SCAN+rVV10 is typically 20 to 30% too narrow, by our tests."], "caution": "Some of these results are doubtful; see the notes after them.", "structure": {"cell": {"a": 13.059, "b": 13.3, "c": 6.125, "beta": 115.54}, "sites": [["Ge", "8f", 0.2129, 0.0855, 0.3694], ["Si", "4e", 0, 0.301, 0.25], ["Se", "8f", 0.0974, 0.4013, 0.5819], ["Se", "8f", 0.1134, 0.2216, 0.1092], ["Se", "8f", 0.1529, 0.0737, 0.6799]], "relaxed_in": "r²SCAN+rVV10", "starting_structure": "a calculated one from the Alexandria database"}, "values": {"gap_slope_with_pressure_meV_per_GPa": 5.8, "gap_slope_with_log_volume_eV": -0.13, "least_direct_gap_slope_with_log_volume_eV": -0.13, "hydrostatic_bulk_modulus_GPa": 22.3}, "ground_state": {"method": "r²SCAN+rVV10", "program": "dft", "energy_above_hull_meV_per_atom": 51, "band_gap_eV": 1.39, "magnetic_order": "none"}, "notes_on_the_results": {"notes": ["With 2% less and more volume (steps of 0.02 in ln V), and the shape and atoms relaxed, the pressure changes by +0.48 and −0.41 GPa, which is a bulk modulus of 22.3 GPa. Each 1% of volume changes a by 0.17%, b by 0.48% and c by 0.37%, and the angles too.", "The r²SCAN+rVV10 gap changes by +2 meV when squeezed and by −3 meV when stretched, so dE/d ln V is −0.13 eV and dE/dP is 5.8 meV per GPa.", "The gap stays direct, so the least direct gap has nearly the same slope.", "A slope of under 1 eV in the volume is within the method's error, so even its sign is unsure."]}, "run_times": {"this_property": ["r²SCAN+rVV10 relaxation in a fixed cell, 7 runs (18 atoms, 90 k-points): from 32 s (5 steps) to 60 s (7 steps) on 16 vCPUs (AMD EPYC), summing to 4.9 min.", "r²SCAN+rVV10 single point with band energies, 3 runs (18 atoms, 24 k-points, bands at 51 k-points): 14 to 16 s each on 16 vCPUs (AMD EPYC), summing to 44 s.", "Together these used 90 vCPU-minutes."]}}